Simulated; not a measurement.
{"formula": "Mn22AlC6", "space_group": "Fm-3m", "property": "Bader charges", "method": {"name": "r²SCAN, with Bader's analysis of the density", "program": "our DFT code", "known_error": "In our tests on over 100 crystals, our DFT code's and VASP's mean charges of an element differed by 0.01 e in the median, and by about 0.3 e at most, in perchlorates, where our DFT code's match a calculation with all the electrons."}, "notes": ["Sites are numbered by element in the order of the structure's list, and are given only where an element's atoms differ by 0.05 e or more.", "A range is over the atoms of one site, which the magnetic order or its distortion makes unlike.", "A Bader charge is not an oxidation state: in a salt it's usually smaller, and in an alloy it also counts how the atoms share the space.", "Our own script averages the atoms' charges, and gives any maximum of the density on a bond between two like atoms of a non-metal or metalloid to those atoms.", "Electrons between the atoms, as in an electride, count as an atom's unless the density has a maximum there.", "The remaining notes are on the crystal's structure and ground state.", "r²SCAN can give a metal moments that are too large, or that the real one lacks, and can choose the wrong order.", "r²SCAN's large moments on Mn made several metals' volumes over 5% too large in our tests."], "caution": "The crystal's structure or ground state is in some doubt; see the notes after the results.", "structure": {"cell": {"a": 10.709}, "sites": [["Mn", "8c", 0.25, 0.25, 0.25], ["Mn", "32f", 0.3829, 0.3829, 0.3829], ["Mn", "48h", 0, 0.1698, 0.1698], ["Al", "4a", 0, 0, 0], ["C", "24e", 0.2854, 0, 0]], "relaxed_in": "r²SCAN", "starting_structure": "a calculated one from the Alexandria database"}, "values": {"mean_charges_e": {"Mn": 0.35, "Al": 1.3, "C": -1.5}, "charges_of_unlike_sites_e": {"Mn1": 0.39, "Mn2": {"from": 0.41, "to": 0.54}, "Mn3": {"from": 0.18, "to": 0.3}}, "mean_basin_volumes_Å3": {"Mn": 11.0, "Al": 7.6, "C": 9.7}}, "ground_state": {"method": "r²SCAN", "program": "our DFT code", "energy_above_hull_meV_per_atom": 88, "magnetic_order": "antiferromagnetic"}, "notes_on_the_results": {"notes": ["The remaining notes are on the crystal's structure and ground state.", "In its magnetic order, a distortion strains the crystal by up to 1.8% and shifts atoms by up to 0.07 Å, which is averaged out in the structure that is given."]}, "run_times": {"this_property": ["Our DFT code, r²SCAN single point with Bader charges (29 atoms, 324 k-points, spin-polarised): 6.3 min on 16 vCPUs (Intel Xeon)."]}}